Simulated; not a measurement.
{"property": "capture of carriers at a defect's level", "host": "4H-SiC", "formula": "SiC", "space_group": "P6_3mc", "defect": "S on a site of C next to a vacancy of Si", "symbol": "S_C–v_Si", "level": "(-1/-2)", "lies_on": "the hexagonal site of C and the quasi-cubic site of Si", "series": ["Capture at the levels of S_C–v_Si in 4H-SiC", "Capture at the (-1/-2) level of S_C in 4H-SiC, alone and with a neighbouring defect", "Capture at the (-1/-2) level of v_Si in 4H-SiC, alone and with a neighbouring defect"], "method": "Every value is calculated by DFT, and not measured, in our plane-wave PAW DFT code. Each is under its method's name: the screened hybrid HSE06; DD-r²SCAN, which is r²SCAN with a share of 1/ε∞ = 0.151 of unscreened exact exchange; the middle-range hybrid HISS; or plain r²SCAN, whose gap is too narrow. The cell has 160 sites, on r²SCAN's lattice, with a shifted 2×2×2 k-mesh and smooth cutoffs centred on 390 eV (HSE06, DD-r²SCAN, HISS and r²SCAN). Each charge's start came from a search of many sites, shapes and spins in r²SCAN and HSE06, on an earlier build. HSE06 relaxed those starts. To find two states that a downhill path joins, one charge's structure is then given the other charge and relaxed. Each method relaxed both states at those spins, and followed each along the line through the minima, with closed shells kept unpolarised. Lower electronic states were searched for at both minima's structures, and not at the other points. The points take a looser SCF tolerance than the default, which moved a test's energy by under 0.2 meV. Where the carrier leaves its orbital on the defect, the difference of the two curves is extended as a straight line. Levels have Kumagai and Oba's correction (Phys. Rev. B 89, 195205), and count from that method's own band edges. The ions beyond the cell are added, as a second vibration that a point charge displaces, to the relaxation energies, Huang–Rhys factors, light, barriers and cross-sections. Cross-sections follow Alkauskas, Yan and Van de Walle (Phys. Rev. B 90, 075202), on each method's anharmonic curves. All take HSE06's electron–phonon coupling with the bands within 26 meV of the edge, uncorrected for the cell's charge, and a point charge's Sommerfeld factor at HSE06's harmonic mean mass. That analysis is by our own code. There is no spin–orbit coupling, dispersion term, vibrational entropy or narrowing of the gap by vibrations.", "lab_check": {"result": "This kind missed most of the marks that were set before it was compared with measurements. Only its levels passed. The figures are HSE06's, mostly for Si, Ge and GaN, and no gate oxide or silicon nitride was checked.", "levels": "Passed in HSE06 and DD-r²SCAN, and missed in the other two. 55 of 57 were found, and missed by 0.13 eV on average (10% of the gap), and by up to 0.67. DD-r²SCAN's missed by 0.13, HISS's by 0.18 and r²SCAN's by 0.28. Differences within a host missed by 0.14 eV, which is 90% of their mean size, though those over 0.2 eV had the right sign in 93% of pairs. The only three in oxides (Ga₂O₃ and ZnO) were all about 0.4 eV too shallow (34 to 71% of their depth). HSE06's gaps of GaN and AlN are 8% too narrow, and the other hybrids' 5 to 16% too wide. Oxides' gaps may be further off.", "relaxation_energies": "Missed. 20 were too large by 0.17 eV on average (53% of the measured mean), as an offset and not a factor, and the other hybrids' were larger still. In GaN about 0.07 eV of that comes from how the measured ones are defined. Changes within a host were good to 28%, and those over 0.1 eV had the right sign in 96% of pairs. Ten phonon energies were 37% too low, largely as they leave out the ions beyond the cell.", "light": "Missed. All 16 energies were too low, by 0.45 eV on average (17%; DD-r²SCAN's missed by 12% and HISS's by 11%) and by up to 1.3 in ZnO, though changes over 0.2 eV within a host all had the right sign. Ten widths in GaN were within 11% on average, but their order was unreliable.", "cross_sections": "Missed badly. 30 of 44 got a value. The 16 that release under three times their relaxation energy were off by a median factor of 10, and by up to 10⁵. The other 14 were off by a median factor of about 6,000, and by up to 10¹⁰ or more, nearly all too low, as were all 7 at attractive centres.", "barriers": "Missed. The cross-sections' own had a value for only 11, which missed by 0.02 eV on average, or as much as their size. Of the 16 classical barriers on the curves, 8 were under 0.1 eV, and the rest were 0.12 to 2.3 eV. So a high barrier or a small cross-section here doesn't show that the real capture is slow."}, "known_error": "A random sample, of 69 levels of 25 defects, was repeated in HSE06 in a cell about twice as large, at one k-point. In gaps over 2 eV the levels moved by 0.3% of the gap on average, the relaxation energies by 1.5% of their mean and the barriers by 5% of theirs. In narrower gaps those were 1.3%, 7% and 27%, the last mostly in a few cases. Cross-sections typically moved under twofold, but at worst by over 10⁵ (in Ge). By the later, fuller set of those repeats, about one in nine distances between the minima, and one in seven Huang–Rhys factors, moved by 10% or more. Searching 26 crossings in all coordinates changed their barriers by about 20% of their mean, and lowered 5 by over 0.1 eV. In a small cell, VASP's HSE06 repeated 172 sums of the two relaxation energies to 0.3% of their mean in the wider gaps, and to 0.5% in the narrower. In one more it ended in another electronic state, and was 55% higher. A barrier that rests on an extended curve is rough. Searching 61 defects again, with three times the random moves, found a lower state at 7 of their 183 stable charges (4%).", "definitions": "Q is the mass-weighted distance along the straight line from the higher charge's minimum (x = 0) to the lower's (x = 1). A charge's relaxation energy is its energy at the other's structure above its own minimum. Its phonon energy is from the cell's curvature along Q about that minimum, and its Huang–Rhys factor counts the phonons in its relaxation. A barrier on the curves is the least classical energy at which the two states meet, with the carrier at its band's edge. Tunnelling or a crossing off the line can make a real activation energy far lower, and a repulsive centre's field adds to it. Marcus's is (released − λ)²/4λ, for the mean relaxation energy λ, where the two are within twofold. A capture is inverted if it releases more than the final charge's relaxation energy. Light's energies are vertical ones, between the level and that band's edge. They're given where they lie in the gap and both charges keep the carrier on the defect, and don't show that it glows. A width is at half height, for a Gaussian. It takes one vibration along the line for all those in the cell, and so is narrower than they would give wherever soft and stiff ones both take part. A cross-section is for direct capture by many phonons alone, into one final structure, and is the coefficient over √(3kT/m), with the density-of-states mass. It leaves out capture through excited or hydrogen-like states, other vibrations, Auger capture and light, so a real one can be far larger. The carrier is taken to be in its band, though many oxides trap holes by themselves. A host's atom between the sites, with an empty site beside it, has sometimes just swung aside by about 1 Å, with its bonds whole. A small v is a vacancy.", "notes_with_values_in_HSE06_unless_they_name_another_method": ["Some of these results are doubtful; see the notes after them."], "band_gap_eV": {"HSE06": 3.14, "DD-r²SCAN": 3.5, "HISS": 3.68, "r²SCAN": 2.61}, "level_above_valence_band_eV": {"HSE06": 2.23, "DD-r²SCAN": 2.43, "HISS": 2.63, "r²SCAN": 1.88}, "distance_between_the_minima_u½Å": {"HSE06": 0.8, "DD-r²SCAN": 0.81, "HISS": 0.82, "r²SCAN": 0.76}, "longest_move_of_an_atom_Å": {"HSE06": 0.07, "DD-r²SCAN": 0.08, "HISS": 0.08, "r²SCAN": 0.07}, "part_of_each_relaxation_energy_from_ions_beyond_the_cell_eV": 0.09, "states": [{"charge": -1, "net_spin_μB": 1, "structure_in_HSE06": "One S lies 0.31 Å from a 4-fold site of C, with 3 Si at 2.16 to 2.18 Å. A 4-fold site of Si is empty, 1.58 Å from the S.", "relaxation_energy_eV": {"HSE06": 0.37, "DD-r²SCAN": 0.41, "HISS": 0.47, "r²SCAN": 0.3}, "phonon_energy_meV": {"HSE06": 62, "DD-r²SCAN": 64, "HISS": 68, "r²SCAN": 59}, "Huang_Rhys_factor": {"HSE06": 5.2, "DD-r²SCAN": 5.7, "HISS": 6.3, "r²SCAN": 4.3}}, {"charge": -2, "net_spin_μB": 0, "structure_in_HSE06": "One S lies 0.35 Å from a 4-fold site of C, with 3 Si at 2.17 to 2.19 Å. A 4-fold site of Si is empty, 1.54 Å from the S.", "relaxation_energy_eV": {"HSE06": 0.41, "DD-r²SCAN": 0.43, "HISS": 0.47, "r²SCAN": 0.36}, "phonon_energy_meV": {"HSE06": 66, "DD-r²SCAN": 68, "HISS": 71, "r²SCAN": 64}, "Huang_Rhys_factor": {"HSE06": 5.6, "DD-r²SCAN": 5.8, "HISS": 6.2, "r²SCAN": 5.0}}], "electron_capture": {"reaction": "S_C–v_Si(-1) + e⁻ → S_C–v_Si(-2)", "centre": "repulsive", "energy_released_eV": {"HSE06": 0.91, "DD-r²SCAN": 1.07, "HISS": 1.05, "r²SCAN": 0.73}, "barrier_on_the_curves_eV": {"r²SCAN": 0.09}, "Marcus's_barrier_eV": {"HSE06": 0.18, "DD-r²SCAN": 0.26, "HISS": 0.18, "r²SCAN": 0.12}, "emitted_light_eV": {"HSE06": 0.5, "DD-r²SCAN": 0.64, "HISS": 0.57, "r²SCAN": 0.37}, "its_width_at_0_K_eV": {"DD-r²SCAN": 0.43, "HISS": 0.45}, "absorbed_light_that_frees_the_carrier_eV": {"HSE06": 1.28, "DD-r²SCAN": 1.48, "HISS": 1.51, "r²SCAN": 1.03}, "direct_multiphonon_cross_section_at_300_K_cm²": {"HSE06": 6e-19, "DD-r²SCAN": 2.1e-19, "HISS": 4.2e-19, "r²SCAN": 1.3e-18}, "its_range_among_the_hybrids_in_decades": 0.5, "in_HSE06": {"coupling_eV_per_u½Å": 0.054, "coupling_taken_at": "S_C–v_Si(-1)", "Sommerfeld_factor_at_300_K": 0.014, "coefficient_at_300_K_cm³_per_s": 1.2e-11, "cross_section_cm²": {"150 K": 1.3e-19, "450 K": 1.5e-18}, "its_activation_energy_near_300_K_eV": 0.06}}, "hole_capture": {"reaction": "S_C–v_Si(-2) + h⁺ → S_C–v_Si(-1)", "centre": "attractive", "energy_released_eV": {"HSE06": 2.23, "DD-r²SCAN": 2.43, "HISS": 2.63, "r²SCAN": 1.88}, "barrier_rests_on_an_extended_curve_in": "HSE06, DD-r²SCAN, HISS and r²SCAN", "barrier_on_the_curves_eV": {"HSE06": "over 2.5", "DD-r²SCAN": "over 2.5", "HISS": "over 2.5", "r²SCAN": "2.1 to over 2.5, by where the extension begins"}, "Marcus's_barrier_eV": {"HSE06": 2.17, "DD-r²SCAN": 2.41, "HISS": 2.5, "r²SCAN": 1.8}, "emitted_light_eV": {"HSE06": 1.86, "DD-r²SCAN": 2.02, "HISS": 2.17, "r²SCAN": 1.58}, "its_width_at_0_K_eV": {"DD-r²SCAN": 0.39, "HISS": 0.45}, "absorbed_light_that_frees_the_carrier_eV": {"HSE06": 2.64, "DD-r²SCAN": 2.86, "HISS": 3.11, "r²SCAN": 2.24}, "doubts_on_the_cross_section": "In HSE06 the capture releases over three times its relaxation energy, where one vibration gives far too little, and other routes usually take over. An attractive centre often captures much faster through its hydrogen-like states.", "direct_multiphonon_cross_section_at_300_K_cm²": {"HSE06": 7.1e-24, "DD-r²SCAN": "under 1e-24", "HISS": "under 1e-24"}, "in_HSE06": {"coupling_eV_per_u½Å": 0.047, "coupling_taken_at": "S_C–v_Si(-1)", "Sommerfeld_factor_at_300_K": 27.0, "coefficient_at_300_K_cm³_per_s": 6.5e-17, "cross_section_cm²": {"150 K": 6.5e-24, "450 K": 2e-23}, "its_activation_energy_near_300_K_eV": 0.04}}, "agreement_between_methods": {"the_level_lies": {"in the gap's upper half": "HSE06, DD-r²SCAN, HISS and r²SCAN"}, "the_lower_barrier_on_the_curves_is": {"the electron's": "HSE06, DD-r²SCAN and HISS"}, "the_electron's_capture_is": {"inverted": "HSE06, DD-r²SCAN, HISS and r²SCAN"}, "the_hole's_capture_is": {"inverted": "HSE06, DD-r²SCAN, HISS and r²SCAN"}, "range_of_λ_among_the_hybrids_as_percent_of_its_mean": 19}, "atoms_in_HSE06": {"orbital_that_takes_the_carrier": "By Löwdin's projections at x = 0.5 and one k-point, which can make like atoms differ, it has 60% on C3 (mostly p) and 5% on C2 (mostly p), and 4% on the half of the atoms that is furthest from the defect.", "bonds_and_near_distances_that_change_most_Å_from_-1_to_-2": ["Si6–C3 1.847 → 1.780", "Si5–C3 1.838 → 1.778", "C3–S1 3.018 → 2.965", "Si4–C3 1.839 → 1.785", "Si6–C4 1.889 → 1.921", "C2–C1 3.376 → 3.408", "Si5–C6 1.877 → 1.904", "Si4–C5 1.881 → 1.907"], "shortest_distances_between_a_vacancy's_neighbours_Å": ["C–S 2.97 → 2.95 (3.08 in the perfect crystal)", "C–S 2.98 → 2.97 (3.08 in the perfect crystal)", "C–S 3.02 → 2.96 (3.08 in the perfect crystal)", "C–C 3.38 → 3.41 (3.08 in the perfect crystal)", "C–C 3.40 → 3.41 (3.08 in the perfect crystal)", "C–C 3.41 → 3.42 (3.08 in the perfect crystal)"], "columns": "atom | place at x = 0, in Å from the defect's middle | move to x = 1, in Å | moments at x = 0 and 1, in μB | Bader charges likewise", "nearest_atoms": ["S1 | -0.65 0.36 -0.26 | 0.04 -0.01 0.02 | 0.03 0.00 | -1.49 -1.49", "C1 | 0.63 -0.37 2.31 | 0.00 0.01 0.02 | 0.02 0.00 | -2.75 -2.76", "C2 | 2.32 0.61 -0.44 | 0.01 0.03 -0.01 | 0.03 0.00 | -2.74 -2.77", "C3 | 0.64 -2.36 -0.45 | -0.01 0.03 0.00 | 0.55 0.00 | -2.26 -2.77", "Si1 | -2.56 -0.45 0.33 | 0.02 -0.01 -0.01 | 0.00 0.00 | 2.83 2.82", "Si2 | -0.86 2.45 0.33 | 0.00 -0.02 -0.01 | 0.01 0.00 | 2.83 2.83", "Si3 | -0.87 0.51 -2.43 | 0.02 -0.01 0.01 | 0.00 0.00 | 2.82 2.81", "C4 | 0.67 -0.37 -2.93 | 0.00 -0.01 0.00 | 0.01 0.00 | -2.85 -2.86", "Si4 | 2.20 -3.01 0.28 | -0.06 0.02 -0.03 | 0.05 0.00 | 2.88 2.87", "Si5 | -0.90 -3.04 0.28 | 0.05 0.00 -0.04 | 0.05 0.00 | 2.87 2.88", "Si6 | 0.65 -2.15 -2.28 | 0.00 -0.02 0.06 | 0.06 0.00 | 2.86 2.86", "C5 | 2.19 -3.02 2.16 | -0.01 0.00 -0.01 | 0.00 0.00 | -2.87 -2.87", "C6 | -0.90 -3.03 2.16 | 0.00 0.00 -0.01 | 0.00 0.00 | -2.87 -2.87"]}, "curves_in_HSE06": {"columns": "x | Q in u½Å | the cell's energy in eV above its own minimum, of S_C–v_Si(-1) | of S_C–v_Si(-2). Brackets mark a point that the curve leaves out, as one charge's electrons are changing their state there or before it, and a dash one that wasn't obtained.", "points": ["-3.05 | -2.45 | 2.585 | 4.485", "-2.21 | -1.77 | 1.389 | 2.958", "-1.43 | -1.15 | 0.593 | 1.767", "-0.69 | -0.55 | 0.139 | 0.884", "0.00 | 0.00 | 0.000 | 0.321", "0.25 | 0.20 | 0.019 | 0.183", "0.50 | 0.40 | 0.074 | 0.082", "0.75 | 0.60 | 0.165 | 0.021", "1.00 | 0.80 | (0.278) | 0.000", "1.65 | 1.32 | (0.500) | 0.146", "2.31 | 1.85 | (1.014) | 0.610", "2.97 | 2.38 | – | 1.410", "3.64 | 2.92 | – | 2.611"]}, "host_crystal": {"primitive_cell_Å": ["3.0779 0.0000 0.0000", "-1.5390 2.6655 0.0000", "0.0000 0.0000 10.0772"], "supercell_matrix": [[0, 4, 0], [2, -1, -1], [-5, -2, 0]], "nearest_image_Å": 12.3, "means_over_directions_in_r²SCAN": {"optical_permittivity": 6.64, "static_permittivity": 10.0, "mean_longitudinal_optical_phonon_meV": 121}, "masses_of_one_band_and_valley_in_HSE06": {"electron": {"density_of_states": 0.35, "harmonic_mean": 0.34}, "hole": {"density_of_states": 1.6, "harmonic_mean": 0.68}}}, "notes_on_the_results": {"notes_with_values_in_HSE06_unless_they_name_another_method": ["In HSE06 and r²SCAN the carrier changes its orbital on the defect between the minima. The curves keep to one orbital, so barriers beyond that change are less sure.", "In r²SCAN the range of the hole's barrier includes an extension from a point at which two orbitals seem to mix, which tends to be too high."]}, "run_times": ["HSE06 relaxation and search for lower electronic states in our DFT code, 3 runs (159 atoms): 22 to 29 s each on one H100.", "HSE06 in our DFT code: both charges' relaxations, the points of both curves, and the searches for lower electronic states (159 atoms): 165 s on one H100.", "HSE06 relaxation of the perfect supercell, and band edges in the primitive cell, in our DFT code (160 atoms): 12 s on one H200.", "HSE06 electron–phonon couplings with the band edges in our DFT code (159 atoms): 110 s on one H100.", "DD-r²SCAN in our DFT code: both charges' relaxations, the points of both curves, and the searches for lower electronic states (159 atoms): 184 s on one H100.", "DD-r²SCAN relaxation of the perfect supercell, and band edges in the primitive cell, in our DFT code (160 atoms): 15 s on one H100.", "HISS in our DFT code: both charges' relaxations, the points of both curves, and the searches for lower electronic states (159 atoms): 190 s on one H100.", "HISS relaxation of the perfect supercell, and band edges in the primitive cell, in our DFT code (160 atoms): 33 s on one H200.", "r²SCAN in our DFT code: both charges' relaxations, the points of both curves, and the searches for lower electronic states (159 atoms): 808 s on 32 vCPUs (AMD EPYC 9755).", "r²SCAN relaxation of the perfect supercell, and band edges in the primitive cell, in our DFT code (160 atoms): 17 s on 32 vCPUs (AMD EPYC)."]}